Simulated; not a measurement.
{"formula": "Mg3HfPt2", "space_group": "Pmc2_1", "property": "orbital make-up of the electronic states", "method": {"name": "r²SCAN, with Löwdin's projections of the states", "program": "our DFT code", "known_error": "In our tests on 61 crystals, our DFT code and VASP agreed within 0.05 eV on a centre and 1 point on a share nine times in ten, but another choice of orbitals often changes a share by 10 to 60% of itself, and typically moves a centre by 0.1 eV, or by 0.3 for an early metal's d and 0.7 for a metal's p."}, "notes": ["Our DFT code projects the states on free atoms' orbitals, made orthogonal by Löwdin's method, and our own script averages over energy, so counts and shares are approximate.", "A shell's centre is the mean energy of the middle 80% of its filled states, over all its element's atoms, and its marks are the means around their 10% and 90% points. Its count includes its share of the bonds, so a formally empty shell has one too.", "Energies are from the Fermi level, and states are counted down to −12 eV, or −17 for Hf 5d. A shell may have gaps between its marks, so its centre is a mean and needn't be a level. Weight in a distant band can pull a mark far out, and the centre too.", "Densities of states are of both spins, and are converged to about 5%, except beside narrow peaks and in dips. Those at the Fermi level are averaged over about 0.1 eV, so beside a steep edge they take in its tail.", "These states are calculated without spin–orbit coupling, which would split Hf 5d and Pt 5d."], "caution": "Some of these results are doubtful; see the notes after them.", "values": {"filled_shells": {"Hf 5d": {"electrons_per_atom": 3.1, "centre_eV": -2.78, "lower_mark_eV": -5.1, "upper_mark_eV": -0.3}, "Pt 5d": {"electrons_per_atom": 9.3, "centre_eV": -3.76, "lower_mark_eV": -4.7, "upper_mark_eV": -2.8}}, "states_at_the_fermi_level_per_eV_per_atom": 0.47, "mean_states_per_eV_per_atom_in_ranges_from_the_fermi_level": {"−1.5 to 0 eV": 0.38, "−0.3 to 0 eV": 0.46, "0 to 0.3 eV": 0.45, "0 to 1.5 eV": 0.48}, "shares_at_the_fermi_level_percent": {"Hf 5d": 40, "Pt 5d": 11, "the rest": 49}, "states_at_the_fermi_level_per_eV_per_atom_of_its_element": {"Hf 5d": 1.11, "Pt 5d": 0.15}}, "structure": {"cell": {"a": 4.195, "b": 8.179, "c": 6.452}, "sites": [["Mg", "2a", 0, 0.0832, 0], ["Mg", "2a", 0, 0.2943, 0.4024], ["Mg", "2b", 0.5, 0.1866, 0.6864], ["Hf", "2b", 0.5, 0.4218, 0.0755], ["Pt", "2a", 0, 0.3966, 0.796], ["Pt", "2b", 0.5, 0.1329, 0.2735]], "relaxed_in": "r²SCAN", "starting_structure": "a calculated one from the Alexandria database"}, "ground_state": {"method": "r²SCAN", "program": "our DFT code", "energy_above_hull_meV_per_atom": 47, "magnetic_order": "none"}, "notes_on_the_results": {"notes": ["Within 1.5 eV of the Fermi level the density of states, per eV and atom and averaged over about 0.1 eV, is highest (0.61) at +1.05 eV. Within 1.5 eV of the Fermi level it is lowest (0.27) at the lower end of that range.", "The rest of the states lies in shells that aren't named, such as most elements' outer s, or in no orbital, as between the atoms. At the Fermi level it is so large that the named shells are a poor description. Most metals' empty p shells aren't projected on, so their neighbours' counts and shares take in part of that weight."]}, "run_times": {"this_property": ["Our DFT code, r²SCAN single point with density of states (12 atoms, 270 k-points, 1,280-point k-mesh for the density of states): 54 s on 16 vCPUs (AMD EPYC)."]}}